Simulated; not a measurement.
{"formula": "(C2H10N2)(C4H2O4)", "space_group": "P-1", "property": "refractive index and optical absorption", "method": {"name": "r²SCAN+rVV10 by independent particles, moved to HSE06's gap, without excitons, local fields, phonons or spin–orbit coupling", "program": "dft", "known_error": "In our tests on three crystals of molecules or rare-gas atoms the refractive index was 6 to 9% too high, partly because their relaxed cells are denser than the measured ones."}, "notes": ["Local fields, which are strong in a molecule or a molecular ion, would lower the index most along its bonds, and can halve the birefringence, though they hardly changed a carbonate's.", "The onsets rest on HSE06's gap, which is too narrow in such crystals, and leave out excitons, which lower a real edge and so take back much of that error, or reverse it. In our two tests, that gap lay 0.3 and 0.4 eV above the measured edge of absorption.", "Coordinates of k are in the reciprocal axes of the conventional cell.", "The remaining notes are on the crystal's structure and ground state.", "In a crystal of molecules, the gap in r²SCAN+rVV10 was typically 35 to 45% narrower than by G₀W₀ in our tests."], "structure": {"cell": {"a": 5.011, "b": 5.602, "c": 7.076, "alpha": 89.95, "beta": 103.52, "gamma": 100.99}, "sites": [["C", "2i", 0.1031, 0.4191, 0.0406], ["C", "2i", 0.1137, 0.0475, 0.5688], ["C", "2i", 0.3265, 0.9048, 0.6649], ["H", "2i", -0.0015, 0.2289, 0.0358], ["H", "2i", 0.1024, 0.4593, 0.3308], ["H", "2i", 0.1549, 0.2396, 0.6119], ["H", "2i", 0.262, 0.4324, 0.9566], ["H", "2i", 0.3262, 0.6868, 0.2542], ["H", "2i", 0.4133, 0.411, 0.2933], ["O", "2i", 0.2661, 0.6741, 0.6404], ["O", "2i", 0.4427, 0.9804, 0.2366], ["N", "2i", 0.2436, 0.498, 0.2444]], "relaxed_in": "r²SCAN+rVV10", "starting_structure": "a measured one from the Crystallography Open Database"}, "values": {"refractive_index_at_long_wavelengths": 1.65, "electronic_permittivity": 2.71, "refractive_index_at_589_nm": 1.67, "refractive_index_at_589_nm_by_polarisation": {"at 25° from c": 1.51, "at 12° from b": 1.65, "at 44° from a": 1.83}, "birefringence_at_long_wavelengths": 0.293, "birefringence_at_589_nm": 0.326, "abbe_number": 37, "onset_of_direct_absorption_at_1_per_μm_eV": 4.84, "onset_above_band_gap_eV": 0.16, "onset_of_direct_absorption_at_10_per_μm_eV": 5.08, "direct_absorption_at_589_nm_per_μm": 0, "efficiency_of_an_ideal_solar_cell_0.5_μm_thick_by_direct_absorption_percent": 0.0}, "ground_state": {"method": "r²SCAN+rVV10", "program": "dft", "energy_above_hull_meV_per_atom": 125, "magnetic_order": "none"}, "notes_on_the_results": {"notes": ["Every transition is moved up by 1.32 eV, which makes the least direct gap 4.81 eV, as in HSE06. The band gap in HSE06 is 4.68 eV, and without phonons nothing is absorbed between the two.", "The transition across r²SCAN+rVV10's least direct gap, at a point near k = (−0.4, 0.52, 0.11), is weak: its Kane energy 2|p|²/m is 0.03 eV, as a mean over polarisations. No transition at that point up to 3.0 eV higher has a mean Kane energy of 1 eV.", "Some polarisation reaches 1 per μm at 4.82 eV, and at 5.62 eV all of them do, a spread of 0.80 eV. The first polarisation lies at 34° from a and the last at 27° from c, 84° apart.", "Up to 12 eV, the mean ε₂, smoothed by 0.1 eV, has peaks of 2.0 at 5.8 eV, 2.4 at 6.3 eV, 2.1 at 8.9 eV and 1.6 at 9.7 eV."]}, "run_times": {"this_property": ["HSE06 single point with band energies (24 atoms, 32 k-points, bands at 6 k-points): 13 s on 16 vCPUs (AMD EPYC).", "r²SCAN+rVV10 single point with independent-particle optics (24 atoms, 90 k-points, 45-point k-mesh for the optics, 87 bands, k·p interpolation between the k-points): 21 s on 16 vCPUs (AMD EPYC).", "r²SCAN+rVV10 single point with independent-particle optics (24 atoms, 90 k-points, 1 k-point for the optics, 33 empty bands): 12 s on 16 vCPUs (AMD EPYC).", "Together these used 12 vCPU-minutes."]}}